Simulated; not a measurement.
{"formula": "MnPd9Zn2", "space_group": "P4/mmm", "property": "relaxed structure and formation energy", "method": {"name": "r²SCAN", "program": "dft", "known_error": "On magnetic metals in our tests, it missed measured formation enthalpies by 0.08 eV per atom and volumes by 2% on average. Its competing phases and elements may have used any of our builds. Put on one zero, their energies agreed within 0.13 meV per atom in nine of ten, but about one magnetic run in fifty ended in another state."}, "notes": ["A learned potential took the relaxation's first steps, and DFT finished it. No distortion of lower symmetry was looked for, except any that an order of spins or orbitals brings, so the crystal may be unstable against one.", "The hull is built from a list of measured and predicted phases of these elements, in the same method. Most of those were relaxed by a learned potential and then loosely by DFT, which in a few left the potential's cell as it was.", "In our tests the cohesive energies of 22 transition metals missed by 0.4 eV per atom on average, and a compound carries its elements' errors in proportion.", "The states at the Fermi level are averaged over about 0.1 eV.", "A label such as Pd1 counts that element's sites, in the structure's order.", "The formation energy is relative to antiferromagnetic δ-Mn (lower in r²SCAN than its usual form), fcc Pd (ferromagnetic in r²SCAN, unlike the real metal; the moments lower that metal by about 10 meV per Pd atom) and hcp Zn.", "Our list of phases has no other structure of this formula, so none was compared.", "r²SCAN can give a metal moments that are too large, or that the real one lacks, and can choose the wrong order."], "structure": {"cell": {"a": 3.88, "c": 11.651}, "sites": [["Mn", "1a", 0, 0, 0], ["Pd", "1c", 0.5, 0.5, 0], ["Pd", "2e", 0, 0.5, 0.5], ["Pd", "2h", 0.5, 0.5, 0.333], ["Pd", "4i", 0, 0.5, 0.1682], ["Zn", "2g", 0, 0, 0.3361]], "relaxed_in": "r²SCAN", "before_relaxation": {"source": "a calculated one from the Alexandria database", "space_group": "P4/mmm", "cell": {"a": 3.91, "c": 11.778}, "sites": [["Mn", "1a", 0, 0, 0], ["Pd", "1c", 0.5, 0.5, 0], ["Pd", "2e", 0, 0.5, 0.5], ["Pd", "2h", 0.5, 0.5, 0.3322], ["Pd", "4i", 0, 0.5, 0.1664], ["Zn", "2g", 0, 0, 0.3357]]}}, "values": {"formation_energy_eV_per_atom": -0.334, "energy_above_hull_meV_per_atom": 36, "cohesive_energy_eV_per_atom": 3.92, "band_gap_eV": 0.0, "states_at_fermi_level_per_eV_per_atom": 0.95, "unenhanced_sommerfeld_coefficient_mJ_per_K2_per_mol_of_atoms": 2.24, "density_g_per_cm3": 10.82, "volume_Å3_per_atom": 14.62, "magnetic_order": "antiferromagnetic", "kind_of_order_is_decided_in_this_method": true, "net_moment_μB_per_formula_unit": 0.0, "dimensions_of_bonding": 3, "is_polar": false, "nearest_neighbours_Å": {"Pd–Zn": 2.72, "Pd–Pd": 2.73, "Mn–Pd": 2.74}, "neighbours": {"Mn": "12 Pd (4 at 2.74 and 8 at 2.76 Å) [cuboctahedron]", "Pd1": "4 Mn at 2.74 Å and 8 Pd at 2.76 Å [cuboctahedron]", "Pd2": "4 Zn at 2.72 Å and 8 Pd (4 at 2.74 and 4 at 2.75 Å) [cuboctahedron]", "Pd3": "8 Pd (4 at 2.73 and 4 at 2.75 Å) and 4 Zn at 2.74 Å [cuboctahedron]", "Pd4": "8 Pd (2 at 2.73, 4 at 2.74 and 2 at 2.76 Å), 2 Zn at 2.76 Å and 2 Mn at 2.76 Å [cuboctahedron]", "Zn": "12 Pd (4 at 2.72, 4 at 2.74 and 4 at 2.76 Å) [cuboctahedron]"}, "shortest_distances_of_other_pairs_Å": {"Zn–Zn": 3.82, "Mn–Mn": 3.88, "Mn–Zn": 3.92}, "lowest_mixture_of_other_formulas": [{"formula": "MnPd5", "space_group": "Cmmm", "share_of_atoms": 0.5, "formation_energy_eV_per_atom": -0.261, "structure_is_by_analogy": true}, {"formula": "Pd2Zn", "space_group": "Pnma", "share_of_atoms": 0.5, "formation_energy_eV_per_atom": -0.48, "structure_is_from": "the Materials Project"}], "energy_above_that_mixture_meV_per_atom": 36}, "run_times": {"relaxation_and_ground_state": ["The learned potential PET-OMat, first guess at the structure, which DFT may not use (12 atoms): 9 s on 4 vCPUs (Intel Xeon).", "r²SCAN single point, 5 runs (12 atoms, spin-polarised): from 18 s (50 k-points) to 48 s (256 k-points, light settings) on 4 vCPUs (Intel Xeon), summing to 2.8 min.", "r²SCAN single point, 9 runs (spin-polarised): from 10 s (24 atoms, 100 k-points, light settings) to 1.8 min (48 atoms, 64 k-points, light settings) on 16 vCPUs, summing to 4.4 min.", "r²SCAN relaxation (12 atoms, 200 k-points, spin-polarised, 5 steps): 9 s on 16 vCPUs (AMD EPYC).", "r²SCAN single point with band energies (24 atoms, 324 k-points, bands at 77 k-points, spin-polarised): 1.9 min on 16 vCPUs (Intel Xeon).", "Together these used 1.9 vCPU-hours."]}}